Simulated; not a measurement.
{"formula": "KNbS4", "space_group": "C2/c", "property": "Bader charges", "method": {"name": "r²SCAN+rVV10, with Bader's analysis of the density", "program": "our DFT code", "known_error": "In our tests on over 100 crystals, our DFT code's and VASP's mean charges of an element differed by 0.01 e in the median, and by about 0.3 e at most, in perchlorates, where our DFT code's match a calculation with all the electrons."}, "notes": ["Sites are numbered by element in the order of the structure's list, and are given only where an element's atoms differ by 0.05 e or more.", "A Bader charge is not an oxidation state: in a salt it's usually smaller, and in an alloy it also counts how the atoms share the space.", "Our own script averages the atoms' charges, and gives any maximum of the density on a bond between two like atoms of a non-metal or metalloid to those atoms."], "caution": "The crystal's structure or ground state is in some doubt; see the notes after the results.", "structure": {"cell": {"a": 7.741, "b": 12.34, "c": 6.576, "beta": 93}, "sites": [["K", "4e", 0, 0.1337, 0.25], ["Nb", "4e", 0, 0.5604, 0.25], ["S", "8f", 0.1017, 0.2636, 0.6548], ["S", "8f", 0.2112, 0.5123, 0.5131]], "relaxed_in": "r²SCAN+rVV10", "starting_structure": "a calculated one from the Alexandria database"}, "values": {"mean_charges_e": {"K": 0.84, "Nb": 2.01, "S": -0.71}, "charges_of_unlike_sites_e": {"S1": -0.46, "S2": -0.97}, "mean_basin_volumes_Å3": {"K": 21.0, "Nb": 12.6, "S": 30.6}}, "ground_state": {"method": "r²SCAN+rVV10", "program": "our DFT code", "energy_above_hull_meV_per_atom": 62, "magnetic_order": "none"}, "notes_on_the_results": {"notes": ["The remaining notes are on the crystal's structure and ground state.", "At its size, the gap in r²SCAN+rVV10 is typically 20 to 40% too narrow, by our tests, and can be under half the real one."]}, "run_times": {"this_property": ["Our DFT code, r²SCAN+rVV10 single point with Bader charges (12 atoms, 120 k-points): 9 s on 16 vCPUs (AMD EPYC)."]}}